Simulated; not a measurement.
{"formula": "BP", "space_group": "P6_3mc", "property": "point defect", "of": {"defect": "P vacancy"}, "method": {"name": "r²SCAN supercell at one k-point, searched from several starting structures in PBEsol, corrected for its size, and set against HSE06's band edges", "program": "VASP 6.6.1, with our DFT code for the band edges and the permittivity, and pydefect 0.10.1 for the correction", "known_error": "Seven anion vacancies' levels were 0.6 eV from measured ones on average; formation energies were 0.5 eV off for Schottky and Frenkel pairs, nearly all in halides, and a like calculation of neutral oxygen vacancies was 0.8 eV off."}, "notes": ["Charges from +3 to −3 were calculated, in a supercell of 72 atoms whose images lie 9.6 Å apart. There, at one mean-value k-point, away from Γ, VASP relaxed 21 defect structures with PBEsol, and then, with r²SCAN, the best at each charge that the defect held. A relaxation stops, often at its first step in the second functional, once it is predicted to gain under 4 meV more in the first or 8 meV in the second, and that gain is counted. One that runs out of steps may have up to 50 meV left. The size correction (after Kumagai and Oba) uses a static permittivity of 8.6 to 9.1 by axis.", "The remaining notes are on the crystal's structure and ground state.", "A real form can lie above another if it is made at high pressure or temperature. DFT can also misrank two forms, as r²SCAN puts rutile above anatase, and hcp Co above bcc.", "The gap in r²SCAN is typically 20 to 30% too narrow, by our tests."], "caution": "Some of these results are doubtful; see the notes after them.", "values": {"host_band_gap_eV": 1.71, "stable_charges": [1, -1, -2], "transition_levels": [{"charges": "+1/-1", "above_valence_band_eV": 0.47, "below_conduction_band_eV": 1.24}, {"charges": "-1/-2", "above_valence_band_eV": 1.11, "below_conduction_band_eV": 0.6}], "formation_energy_with_fermi_level_at_valence_band_top_eV": {"+1": 4.25, "0": 4.87, "-1": 5.19, "-2": 6.31, "-3": 8.25}, "formation_energy_with_fermi_level_in_mid_gap_eV": 4.34, "growth_for_these_energies": {"favours_the_defect": "most", "chemical_potentials_from_elements_at_0_K_eV": {"P": -0.67}, "in_equilibrium_with": ["solid B₆P from the Materials Project"]}, "opposite_growth": {"chemical_potentials_from_elements_at_0_K_eV": {"P": 0.0}, "in_equilibrium_with": ["elemental P"], "adds_to_formation_energy_eV": 0.67}, "unpaired_electrons": {"+1": 0, "-1": 0, "-2": 1}, "capture_of_a_carrier": {"charge_before": 1, "captures": "electron", "zero_phonon_line_eV": 1.09, "relaxation_energy_eV": 0.06, "mean_phonon_energy_meV": null, "huang_rhys_factor": null, "classical_barrier_to_nonradiative_capture_eV": null, "emission_peak_if_radiative_eV": 1.04, "emission_width_at_300_K_eV": 0.13}}, "structure": {"cell": {"a": 3.191, "c": 5.295}, "sites": [["B", "2b", "1/3", "2/3", 0], ["P", "2b", "1/3", "2/3", 0.3742]], "relaxed_in": "r²SCAN", "starting_structure": "a calculated one from the Materials Project"}, "ground_state": {"method": "r²SCAN", "program": "our DFT code", "energy_above_hull_meV_per_atom": 14, "magnetic_order": "none"}, "notes_on_the_results": {"notes": ["Aligned by the mean electrostatic potential, HSE06's valence-band top lies 0.38 eV below r²SCAN's, and its conduction-band bottom 0.11 eV above r²SCAN's, whose gap is 1.22 eV with the supercell's settings. Unless it is said below, a deep level stays put while those edges move, so its depth changes by that edge's shift.", "The level (+1/−1) takes more than one electron at once (negative U), and there the charge 0 lies 0.15 eV higher.", "At a charge of +1, its 4 nearest B (at first 1.96 Å away) move about 0.15 Å outwards. At a charge of −1, one B atom nearby moves 2.3 Å, into the empty site, and then has 3 B at 1.75 Å. At a charge of −2, with one unpaired electron and 53% of the atoms' spin on two P, one B atom nearby moves 2.3 Å, into the empty site, and then has 3 B at 1.75 Å.", "At a charge of +1 the defect can capture an electron from the conduction-band bottom, which frees 1.09 eV. The atoms then move, by 0.4 amu^½ Å in mass-weighted distance, and give 0.06 eV to phonons, so the emission peaks at 1.04 eV. They relax too little within the cell for the phonons' energy to be told from noise, but by a classical estimate the band is 0.13 eV wide at half its height at 300 K. As it came, that energy is 63 meV, for a Huang–Rhys factor of 0.9, which is only for information. The two states' parabolas cross 4.8 eV up, which is the classical barrier to capture without light. Any error in HSE06's gap passes into these energies. This capture is at the level (+1/0), 0.62 eV above the valence-band top and 1.09 eV below the conduction-band bottom. That isn't among the levels above, since the state at a charge of 0 misses being stable by 0.15 eV where it comes nearest. In that state, with one unpaired electron and 49% of the atoms' spin on one B, its 4 nearest B (at first 1.96 Å away) move about 0.15 Å outwards. With so little relaxation the barrier can't be told from noise either. In our tests in GaN, this method's emission peaks were 0.15 to 0.9 eV too low.", "The size correction reaches 2.7 eV, so the energy at a charge of −3 is less sure. At a charge of −1 and −2 it has in effect become B on P's site beside a vacancy of B. No barrier to that change was calculated, so a plain vacancy may persist, with other levels. Only the nearest neighbours are listed, so longer bonds may be left out.", "The remaining notes are on the crystal's structure and ground state.", "The crystal lies 14 meV per atom above another structure of this formula, a measured one (COD 9008835) in space group F-43m."]}, "run_times": {"this_property": ["Our DFT code, r²SCAN single point (4 atoms, 245 k-points): 3 s on 4 vCPUs (Intel Xeon 6975P-C).", "Our DFT code, HSE06 single point with band energies (4 atoms, 405 k-points, bands at 1 k-point): 20 s on 16 vCPUs (Intel Xeon).", "Our DFT code, r²SCAN single point with band energies (4 atoms, 486 k-points, bands at 4 k-points): 3 s on 4 vCPUs (Intel Xeon 6975P-C).", "Our DFT code, r²SCAN DFPT Γ-point phonons, permittivity and Born charges with their ground state (4 atoms, 405 k-points, further k-points of its own for the field's response): 23 s on 4 vCPUs (Intel Xeon).", "pydefect, finite-size charge corrections, 23 runs: 2 to 4 s each on 4 vCPUs, summing to 56 s.", "Its runs, timed or not, include those on the perfect crystal, and any on an element, but not those behind its hull of competing phases."]}}